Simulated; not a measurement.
{"formula": "C45H27EuO6", "space_group": "P1", "property": "relaxed structure and formation energy", "method": {"name": "r²SCAN+rVV10", "program": "dft", "known_error": "On molecular and organic crystals with hydrogen in our tests, none with a Hubbard U, it put 14 formation energies 0.1 eV per atom below their measured enthalpies, and made volumes 5% too small, on average. Its competing phases and elements may have used any of our builds. Put on one zero, their energies agreed within 0.13 meV per atom in nine of ten, but about one magnetic run in fifty ended in another state."}, "notes": ["DFT took every step of the relaxation. No distortion of lower symmetry was looked for, except any that an order of spins or orbitals brings, so the crystal may be unstable against one.", "The hull is built from a list of measured and predicted phases of these elements, in the same method. Most of those were relaxed by a learned potential and then loosely by DFT, which in a few left the potential's cell as it was.", "The states at the Fermi level are averaged over about 0.1 eV.", "The formation energy leaves out zero-point energy, which matters with so much hydrogen.", "An organic compound can lie far above the hull and still keep, since its bonds change only over high barriers.", "The groups are judged by their atoms' distances, and leave out bonds to metals.", "A label such as H1 counts that element's sites, in the structure's order.", "Our list of phases has no other structure of this formula, so none was compared.", "r²SCAN can make the volume of a compound of divalent Eu 5% too small. It also binds trivalent Eu too weakly, by about 0.6 eV for each Eu atom beyond its usual error, in our test against measurement."], "caution": "Some of these results are doubtful; see the notes after them.", "values": {"formation_energy_eV_per_atom": -0.189, "energy_above_hull_meV_per_atom": 173, "cohesive_energy_eV_per_atom": 5.62, "band_gap_eV": 0.0, "states_at_fermi_level_per_eV_per_atom": 0.13, "unenhanced_sommerfeld_coefficient_mJ_per_K2_per_mol_of_atoms": 0.32, "density_g_per_cm3": 1.68, "volume_Å3_per_atom": 10.23, "magnetic_order": "ferromagnetic", "kind_of_order_is_decided_in_this_method": false, "net_moment_μB_per_formula_unit": 6.03, "covalent_groups_of_non_metals_per_formula_unit": {"C15H9O2": 3}, "dimensions_of_bonding": 1, "is_polar": true, "nearest_neighbours_Å": {"H–C": 1.08, "C–O": 1.25, "C–C": 1.36, "Eu–O": 2.41}, "neighbours": {"Eu": "9 O at 2.41 to 2.59 Å", "H1, H2, H3, H4, H5, H6, H7, H8, H9, H10, H11, H12, H13, H14, H15, H16, H17, H18, H19, H20, H21, H22, H23, H24, H25, H26 and H27": "1 C at 1.08 to 1.09 Å", "C1, C2, C3, C4, C5, C6, C7, C9, C12, C16, C20, C22, C23, C25, C26, C28, C29, C30, C33, C35, C36, C38, C40, C41, C42, C43 and C45": "1 H at 1.08 to 1.09 Å and 2 C at 1.36 to 1.42 Å (C–C–C 120 to 122°)", "C8, C11 and C21": "2 O at 1.25 to 1.28 Å (121° apart) and 1 C at 1.49 Å", "C10, C13, C14, C15, C17, C18, C19, C24, C27, C31, C32, C34, C37, C39 and C44": "3 C at 1.39 to 1.49 Å", "O1, O2 and O3": "1 C at 1.25 Å and 1 Eu at 2.41 to 2.44 Å", "O4, O5 and O6": "1 C at 1.28 Å and 2 Eu at 2.44 to 2.59 Å"}, "shortest_distances_of_other_pairs_Å": {"Eu–C": 2.85, "Eu–Eu": 3.75}, "lowest_mixture_of_other_formulas": [{"formula": "C", "share_of_atoms": 0.513}, {"formula": "CH4", "space_group": "I-43m", "share_of_atoms": 0.285, "formation_energy_eV_per_atom": -0.258, "structure_is_from": "the Materials Project"}, {"formula": "H2O", "space_group": "R-3", "share_of_atoms": 0.114, "formation_energy_eV_per_atom": -1.067, "structure_is_from": "the Materials Project"}, {"formula": "Eu(OH)3", "space_group": "P6_3/m", "share_of_atoms": 0.089, "formation_energy_eV_per_atom": -1.885, "structure_is_from": "the Materials Project"}], "energy_above_that_mixture_meV_per_atom": 173}, "structure": {"cell": {"a": 3.755, "b": 15.515, "c": 15.959, "alpha": 118.33, "beta": 94.35, "gamma": 94.98}, "sites": [["Eu", "1a", 0, 0, 0], ["H", "1a", 0.0936, 0.3734, 0.8032], ["H", "1a", 0.1019, 0.8633, 0.7422], ["H", "1a", 0.1242, 0.4325, 0.5064], ["H", "1a", 0.1384, 0.7209, 0.4388], ["H", "1a", 0.2001, 0.8002, 0.2465], ["H", "1a", 0.2275, 0.8443, 0.1192], ["H", "1a", 0.2782, 0.3186, 0.5642], ["H", "1a", 0.279, 0.1481, 0.5359], ["H", "1a", 0.3357, 0.6359, 0.2209], ["H", "1a", 0.3631, 0.442, 0.1749], ["H", "1a", 0.3649, 0.2712, 0.1408], ["H", "1a", 0.3911, 0.7413, 0.7756], ["H", "1a", 0.4323, 0.8767, 0.4524], ["H", "1a", 0.4982, 0.5149, 0.0644], ["H", "1a", 0.537, 0.6163, 0.6216], ["H", "1a", 0.5953, 0.4691, 0.901], ["H", "1a", 0.6307, 0.2216, 0.9424], ["H", "1a", 0.6598, 0.582, 0.3311], ["H", "1a", 0.6681, 0.4169, 0.7338], ["H", "1a", 0.671, 0.0337, 0.2578], ["H", "1a", 0.6787, 0.0501, 0.55], ["H", "1a", 0.6815, 0.4542, 0.6002], ["H", "1a", 0.919, 0.2252, 0.6453], ["H", "1a", 0.9516, 0.3708, 0.9515], ["H", "1a", 0.9567, 0.5487, 0.4544], ["H", "1a", 0.969, 0.7168, 0.5849], ["H", "1a", 0.972, 0.0062, 0.3828], ["C", "1a", 0.1044, 0.7847, 0.5913], ["C", "1a", 0.1449, 0.1617, 0.4817], ["C", "1a", 0.1469, 0.2562, 0.4973], ["C", "1a", 0.178, 0.8671, 0.6798], ["C", "1a", 0.1971, 0.7873, 0.5081], ["C", "1a", 0.2745, 0.7478, 0.178], ["C", "1a", 0.2877, 0.7724, 0.1065], ["C", "1a", 0.3006, 0.8226, 0.9521], ["C", "1a", 0.3498, 0.6541, 0.1633], ["C", "1a", 0.352, 0.9579, 0.6908], ["C", "1a", 0.3531, 0.0418, 0.8689], ["C", "1a", 0.3593, 0.8734, 0.5155], ["C", "1a", 0.3749, 0.7042, 0.0149], ["C", "1a", 0.3773, 0.7242, 0.9376], ["C", "1a", 0.4334, 0.0449, 0.7802], ["C", "1a", 0.4371, 0.5868, 0.0767], ["C", "1a", 0.4399, 0.9608, 0.6059], ["C", "1a", 0.4444, 0.6527, 0.8464], ["C", "1a", 0.4495, 0.6089, 0.0001], ["C", "1a", 0.4496, 0.6708, 0.767], ["C", "1a", 0.482, 0.1271, 0.1707], ["C", "1a", 0.4956, 0.331, 0.2092], ["C", "1a", 0.4969, 0.4269, 0.2283], ["C", "1a", 0.5272, 0.5589, 0.8337], ["C", "1a", 0.5298, 0.5398, 0.9107], ["C", "1a", 0.5323, 0.6007, 0.681], ["C", "1a", 0.5947, 0.134, 0.7879], ["C", "1a", 0.6049, 0.049, 0.6141], ["C", "1a", 0.6078, 0.4877, 0.7427], ["C", "1a", 0.6128, 0.5083, 0.6686], ["C", "1a", 0.6539, 0.2118, 0.2644], ["C", "1a", 0.66, 0.3088, 0.2788], ["C", "1a", 0.6635, 0.5065, 0.3174], ["C", "1a", 0.6836, 0.1353, 0.7024], ["C", "1a", 0.6929, 0.2219, 0.8775], ["C", "1a", 0.8024, 0.096, 0.3243], ["C", "1a", 0.8034, 0.1931, 0.3368], ["C", "1a", 0.8259, 0.4884, 0.3859], ["C", "1a", 0.8278, 0.3901, 0.3694], ["C", "1a", 0.8581, 0.2244, 0.7103], ["C", "1a", 0.8708, 0.3051, 0.8823], ["C", "1a", 0.9528, 0.3067, 0.7979], ["C", "1a", 0.9702, 0.081, 0.3944], ["C", "1a", 0.9803, 0.2751, 0.4257], ["C", "1a", 0.9885, 0.3709, 0.4395], ["O", "1a", 0.0432, 0.8271, 0.9], ["O", "1a", 0.1551, 0.099, 0.923], ["O", "1a", 0.2237, 0.069, 0.1687], ["O", "1a", 0.4802, 0.9772, 0.8865], ["O", "1a", 0.4907, 0.9013, 0.0193], ["O", "1a", 0.5936, 0.1167, 0.0929]], "relaxed_in": "r²SCAN+rVV10", "before_relaxation": {"source": "a measured one from the Crystallography Open Database", "space_group": "R3", "cell": {"a": 28.095, "c": 3.714}, "sites": [["Eu", "3a", 0, 0, 0], ["H", "9b", 0.0017, 0.1287, 0.571], ["H", "9b", 0.0259, 0.4831, 0.8247], ["H", "9b", 0.0332, 0.2795, 0.249], ["H", "9b", 0.0465, 0.5812, 0.8448], ["H", "9b", 0.0703, 0.6776, 0.7768], ["H", "9b", 0.132, 0.7704, 0.8447], ["H", "9b", 0.1425, 0.4478, 0.1407], ["H", "9b", 0.154, 0.0839, 0.5], ["H", "9b", 0.2004, 0.4224, 0.0556], ["C", "9b", 0.0088, 0.2007, 0.41], ["C", "9b", 0.0175, 0.8042, 0.2968], ["C", "9b", 0.0227, 0.9317, 0.6421], ["C", "9b", 0.0261, 0.1637, 0.467], ["C", "9b", 0.0391, 0.8969, 0.468], ["C", "9b", 0.0462, 0.2545, 0.287], ["C", "9b", 0.0613, 0.4953, 0.9266], ["C", "9b", 0.0737, 0.8225, 0.2712], ["C", "9b", 0.0832, 0.1791, 0.4121], ["C", "9b", 0.0993, 0.5536, 0.9573], ["C", "9b", 0.106, 0.6895, 0.869], ["C", "9b", 0.1432, 0.7443, 0.8967], ["C", "9b", 0.1587, 0.1587, 0.4113], ["C", "9b", 0.1779, 0.1202, 0.4181], ["C", "9b", 0.197, 0.7615, 0.0192], ["O", "9b", 0.0227, 0.0587, 0.5045], ["O", "9b", 0.0874, 0.0752, 0.8813]]}}, "measured": ["The calculation began from the structure of COD 7235052 (Journal of Materials Chemistry C, 2016, doi:10.1039/C6TC03586H)."], "notes_on_the_results": {"notes": ["The crystal's relaxation began in space group R3 with 79 atoms in the primitive cell, and didn't keep that symmetry.", "Through its 9 O, Eu shares faces with 2 Eu. That count leaves out C.", "The strongest bonds, judged by their lengths, form chains, and the shortest contact between those is H–H at 2.21 Å. Between atoms other than H it is C–C at 3.58 Å.", "The formation energy is relative to distorted bcc Eu (antiferromagnetic in r²SCAN+rVV10), H₂ molecules, graphite and O₂ molecules.", "Its Eu has a moment of about 6 μB, which marks it as trivalent, or nearly so. The real trivalent ion has no moment in its ground state, since its orbital moment, which is left out here, cancels its spin. r²SCAN+rVV10 also puts its one empty majority-spin 4f level at or just above the Fermi level, which closes any real gap or makes it far too narrow.", "The magnetic order is undecided, since the lowest states are too close to rank with confidence.", "The starting structure's symmetry leaves electrons in a partly filled degenerate level, so strains that split it were tried too, and led to this state.", "Spin–orbit coupling, which the search of orders leaves out, splits an f shell's levels by itself, so the real crystal may gain nothing by distorting.", "Any gap is under 0.05 eV. Its Fermi level lies about 0.8 eV above a gap of about 0.4 eV, with 9 electrons between them for every 79 atoms, and less than 0.1 eV below a gap of about 1.8 eV, with 1 hole between them for every 79 atoms. A functional without exact exchange, or a high symmetry, can spread out a carrier that the real crystal traps. r²SCAN puts europium's filled 4f states too high, which often closes a gap, and then makes its magnetic order unreliable. In that functional the crystal's electrons nearly fill whole bands, so the real one may well be a semiconductor.", "r²SCAN+rVV10 can choose the wrong magnetic order in a metal."]}, "run_times": {"relaxation_and_ground_state": ["The learned potential PET-OMat, first guess at the structure, which DFT may not use (79 atoms): 25 s on 4 vCPUs (Intel Xeon).", "r²SCAN+rVV10 single point, 31 runs (spin-polarised): from 24 s (79 atoms, 28 k-points, light settings) to 8.1 min (158 atoms, 64 k-points) on 16 vCPUs (AMD EPYC), summing to 41 min.", "r²SCAN+rVV10 relaxation, 9 runs (79 atoms, spin-polarised): from 69 s (56 k-points, 2 steps) to 8.5 min (60 k-points, 14 steps) on 16 vCPUs (AMD EPYC), summing to 37 min.", "r²SCAN+rVV10 single point (79 atoms, 28 k-points, spin-polarised): 3.0 min on 16 vCPUs (AMD EPYC).", "r²SCAN+rVV10 relaxation (79 atoms, 32 k-points, spin-polarised, 15 steps): 32 min on 16 vCPUs (AMD EPYC).", "r²SCAN+rVV10 single point with band energies, 2 runs (79 atoms, 126 k-points, spin-polarised): 3.8 min (bands at 29 k-points) and 5.8 min (bands at 175 k-points) on 16 vCPUs (AMD EPYC).", "Together these used 33 vCPU-hours."]}}